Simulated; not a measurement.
{"formula": "V2Co3Ni3", "space_group": "Pmmm", "property": "plasma frequency and Fermi velocity", "method": {"name": "r²SCAN", "program": "The DFT code and BoltzTraP2 26.3.1", "known_error": "In our tests on 28 metals, its plasma frequencies missed the measured ones by 13% in the median and were mostly too high, most of all in the magnets Fe and FeSn, at 1.7 and 2.6 times the measured."}, "notes": ["BoltzTraP2 interpolated the bands from 980 irreducible k-points. The sums over the Fermi surface are at 300 K, without spin–orbit coupling. The plasma frequency is Drude's, unscreened. All electrons are taken to have one mean free path λ, which isn't calculated. Correlations that make electrons heavier are left out.", "These are the figures of the magnetic order that is given, and can change much with that order.", "The remaining notes are on the crystal's structure and ground state.", "r²SCAN puts the magnetic metals Cr, Fe and Co too low in energy beside many of their compounds, so one that has been made can seem unstable, most of all where that element is among its competing phases.", "r²SCAN can give a metal moments that are too large, or that the real one lacks, and can choose the wrong order."], "values": {"plasma_frequency_eV": 3.23, "rms_fermi_velocity_1e5_m_per_s": 2.73, "resistivity_times_mean_free_path_1e-16_ohm_m2": 15.3, "lowest_plasma_frequency_eV": 2.85, "highest_plasma_frequency_eV": 3.54, "resistivity_times_mean_free_path_along_best_axis_1e-16_ohm_m2": 12.2, "resistivity_times_mean_free_path_along_worst_axis_1e-16_ohm_m2": 21.2, "spin_polarisation_of_current_percent": -32}, "structure": {"cell": {"a": 3.513, "b": 3.565, "c": 6.975}, "sites": [["V", "2q", 0, 0, 0.2499], ["Co", "1b", 0.5, 0, 0], ["Co", "1d", 0.5, 0, 0.5], ["Co", "1e", 0, 0.5, 0], ["Ni", "1g", 0, 0.5, 0.5], ["Ni", "2t", 0.5, 0.5, 0.2497]], "relaxed_in": "r²SCAN", "starting_structure": "a calculated one from the Alexandria database"}, "ground_state": {"method": "r²SCAN", "program": "dft", "energy_above_hull_meV_per_atom": 36, "magnetic_order": "ferrimagnetic"}, "notes_on_the_results": {"notes": ["The plasma frequency is 3.54 eV along b, 3.27 along a and 2.85 along c, with a root mean square of 3.23.", "The resistivity times λ is 12.2 × 10⁻¹⁶ Ω m² along b, 15.1 along a and 21.2 along c, with a harmonic mean of 15.3.", "The mean plasma frequency is 1.89 eV for the majority spin and 2.62 eV for the minority spin, which add in squares. In these sums the two spins have 0.02 and 0.56 states per eV and atom, with root-mean-square velocities of 7.80 and 2.26 × 10⁵ m/s. With one relaxation time, the current's spin polarisation is 32%, in favour of the minority spin."]}, "run_times": {"this_property": ["r²SCAN single point with band energies, 6 runs (8 atoms, 1,000 k-points, spin-polarised): from 15 s (bands at 385 k-points) to 29 s (bands at 320 k-points) on 16 vCPUs (AMD EPYC), summing to 2.1 min.", "BoltzTraP2, band interpolation and Boltzmann transport, 3 runs (8 atoms, 16 bands): from 9 s (150 irreducible k-points) to 16 s (980 irreducible k-points) on 4 vCPUs (Intel Xeon), summing to 36 s.", "Together these used 36 vCPU-minutes."]}}